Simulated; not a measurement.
{"formula": "PtAs2", "space_group": "Pa-3", "property": "the gap in a hybrid made for molecules, with unscreened exchange at long range", "method": {"name": "a long-range corrected hybrid, starting from the crystal as relaxed in r²SCAN", "program": "dft", "settings": {"hybrid": "CAM-B3LYP"}, "run_in": "CAM-B3LYP", "as_run": ["The DFT code calculated the crystal as relaxed in r²SCAN, with no atom moved, in CAM-B3LYP, which has 19% exact exchange at short range and 65% at long range, with parameters fitted to molecules."], "in_general": "CAM-B3LYP (Yanai et al., 2004) and LC-ωPBE (Vydrov and Scuseria, 2006) lack a crystal's screening. Spin–orbit coupling and zero-point motion are left out. Allowing for those, in our tests CAM-B3LYP's gaps were 1 to 3 eV too wide in semiconductors and main-group oxides, and LC-ωPBE's 4 to 5, reaching 5 and 7 with partly filled d shells. CAM-B3LYP was within about 1 eV in alkali halides and alkaline-earth fluorides. The DFT code gives the levels and the moments. Our own scripts find the band edges, taking levels between the k-mesh's points from a like hybrid of shorter range."}, "notes": ["The DFT code calculated the crystal as relaxed in r²SCAN, with no atom moved, in CAM-B3LYP, which has 19% exact exchange at short range and 65% at long range, with parameters fitted to molecules."], "structure": {"cell": {"a": 6.009}, "sites": [["Pt", "4a", 0, 0, 0], ["As", "8c", 0.384, 0.384, 0.384]], "relaxed_in": "r²SCAN", "starting_structure": "a measured one from the Crystallography Open Database"}, "values": {"band_gap_by_CAM-B3LYP_in_eV": 2.65}, "notes_on_the_results": {"notes": ["Band gap (CAM-B3LYP): 2.65 eV, indirect, from a point near k = (0.37, 0.37, 0) to R. The least direct gap is 3.52 eV, at R. r²SCAN's own gap is 0.36 eV, and its least direct gap is 1.12 eV. Here k is in the reciprocal axes of the conventional cell."]}, "run_times": {"this_calculation": ["CAM-B3LYP single point (12 atoms, 5×5×5 k-mesh): 86 s on 16 vCPUs (AMD EPYC).", "The DFT code, double-range-separated hybrid single point with band energies (12 atoms, 5×5×5 k-mesh, bands at 3 k-points): 86 s on 16 vCPUs (AMD EPYC).", "Together these used 46 vCPU-minutes."]}}